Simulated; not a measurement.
{"property": "XPS core-level shifts at a defect", "host": "monoclinic HfO₂", "formula": "HfO2", "space_group": "P2_1/c", "defect": "Al on a site of Hf next to an interstitial Cu", "symbol": "Al_Hf–Cu_i(0)", "charge": 0, "series": ["Core-level shifts of Al in monoclinic HfO₂", "Core-level shifts of Cu in monoclinic HfO₂", "Core-level shifts of the host's atoms around a guest on a site of Hf next to an interstitial Cu in monoclinic HfO₂"], "method": "Every value is calculated by DFT, and not measured, in the plane-wave PAW program VASP 6.6.1. The cell has 144 sites, on a lattice from r²SCAN in our DFT code, with one mean-value k-point, a cutoff of 410 eV, a finer grid for the density than usual and the PAW files Al_GW, Cu, Hf_sv_GW and O. The start is the lowest state of this charge in an earlier search of many sites, shapes and spins, in r²SCAN and HSE06. Its relaxation is in the meta-GGA r²SCAN, as a closed shell. That state's bonds, charges and core levels are used to choose at most three atoms, within 5.5 Å of the defect. On that structure, r²SCAN, the screened hybrid HSE06 and the GGA PBEsol give each one's binding energy as the difference of two total energies (ΔSCF), without and with a whole core hole. Its electron leaves the cell, the valence electrons relax, and the atoms and the other core electrons are held. The hole has no spin, and there is no spin–orbit coupling. Such an energy holds a constant of the PAW file, so only its shift is given, from a reference in the same supercell. Our own code aligns each cell with the perfect one by its far atoms' core levels, and takes out the potential of a charged defect's images, as Kumagai and Oba's point charges (Phys. Rev. B 89, 195205) in the crystal's calculated static permittivity. Bader charges are from critic2, with the smooth valence density summed in the whole density's basins, so they can differ from all-electron ones. The warm-ups start from neutral atoms' density, which in a charged cell draws a harmless warning from VASP's mixer (BRMIX).", "definitions": "A positive shift is to a higher binding energy. It's that between two peaks of one sample, with one Fermi level, in the limit of few defects. A defect that moves the Fermi level also moves all the peaks together, which isn't counted. A charged defect's own potential is counted, with no screening by free carriers or by a nearby defect of the other sign. The initial-state part is from the Kohn–Sham core level in the ground state, and the screening part is the rest, which is negative where the electrons screen the hole better than at the reference. The final state is the one that an SCF with a closed shell reached, and there are no satellites, widths or intensities. Few atoms lie beside a dilute defect, so a shift doesn't show that its peak could be seen. A small v is a vacancy.", "lab_check": "This method missed its lab check, whose mark was a mean miss of 25%. On 36 shifts of a host's atom with one or two known bonds changed, r²SCAN's mean miss was 0.63 eV, or 56% of the measured shifts' mean size (59% in HSE06 and 52% in PBEsol). Of the 34 that were measured at 0.3 eV or more, it gave 33 the right sign and 1 almost no shift, but it gave the smaller shift of Si–H in silicon the wrong sign. All are lines of O, C, Si, Ge or As, so no metal's line was checked, and none was measured at a lone defect in a bulk crystal. They are of the same bond at a surface, at an interface or in a film, where its strain, screening and charge differ. Our shift was too large in 13 of the 14 where our defect was charged (mostly O–H), and too small in 15 of the 22 where it was neutral. On 6 shifts between two forms of a guest, mostly in heavily doped or implanted samples, r²SCAN's mean miss was 2.55 eV (89%), with every sign right. Most of that miss is from two shifts in SiO₂ between forms of opposite charge, which it made about 2.5 times too large.", "known_error": "In our tests in r²SCAN, a cell about twice as large moved 35 shifts at 16 charged defects by a mean 0.02 eV (1.5% of their mean size) and at most 0.08, and 12 shifts at 6 neutral ones by a mean 0.04 eV (6%) and at most 0.15, at a deep defect in silicon. A cutoff of 600 eV with harder PAW files for the light elements moved 20 shifts by a mean 0.01 eV (0.7%). Like atoms' core levels in the perfect cells differ by up to 0.04 eV, and mostly by under 0.01, so a shift of under 0.1 eV means little. Searching 61 defects again, with three times the random moves, found a lower state at 7 of their 183 stable charges (4%).", "notes": ["In our tests on a few gas molecules, the frozen core of this PAW file for Al put two Al 2p shifts a mean 0.15 eV (12%) off all-electron ΔSCF's in PySCF."], "lines": [{"line": "Al 2p", "atom": "Al1", "which": "the defect's own Al", "neighbours_in_r²SCAN": "5 O at 1.79 to 2.04 Å and 1 Cu at 2.42 Å", "Bader_charge_in_r²SCAN_e": 2.5, "against": "the line of Al_Hf(-1) in the same crystal", "shift_eV": {"r²SCAN": -0.04, "HSE06": 0.01, "PBEsol": -0.02}, "agreement_between_methods": "The three methods agree that it's within 0.1 eV of zero. They span 0.05 eV.", "parts_in_r²SCAN_eV": {"initial_state": 0.06, "screening": -0.1}, "alignment_and_images_included_in_r²SCAN_eV": 0.28, "reference_sites_in_r²SCAN": [{"neighbours": "6 O at 1.85 to 2.12 Å", "Bader_charge_e": 2.53}]}, {"line": "Cu 2p", "atom": "Cu2", "which": "the defect's own Cu", "neighbours_in_r²SCAN": "5 O at 1.99 to 2.21 Å, 1 Al at 2.42 Å and 2 Hf at 2.80 to 2.82 Å", "Bader_charge_in_r²SCAN_e": 0.64, "against": "the line of Cu_Hf(-3) in the same crystal", "shift_eV": {"r²SCAN": 2.13, "HSE06": 2.19, "PBEsol": 2.06}, "agreement_between_methods": "The three methods agree on the sign. They span 0.13 eV, or 6% of their mean size.", "parts_in_r²SCAN_eV": {"initial_state": 2.31, "screening": -0.18}, "alignment_and_images_included_in_r²SCAN_eV": 0.65, "reference_sites_in_r²SCAN": [{"neighbours": "4 O at 1.96 to 2.48 Å", "Bader_charge_e": 0.78}]}, {"line": "O 1s", "atom": "O8", "which": "the O whose bonds the defect changes most, or one of several such, which is on or near a site of its own, 2.0 Å from the nearest part of the defect", "neighbours_in_r²SCAN": "1 Al at 2.04 Å, 1 Cu at 2.10 Å and 2 Hf at 2.11 to 2.23 Å", "Bader_charge_in_r²SCAN_e": -1.39, "against": "the line of O on the same kind of site in the perfect crystal", "shift_eV": {"r²SCAN": -0.02, "HSE06": -0.05, "PBEsol": 0.0}, "shift_from_the_mean_line_of_all_its_sites_eV": {"r²SCAN": -0.26, "HSE06": -0.31, "PBEsol": -0.23}, "agreement_between_methods": "The three methods agree that it's within 0.1 eV of zero. They span 0.05 eV.", "parts_in_r²SCAN_eV": {"initial_state": 0.18, "screening": -0.2}, "alignment_and_images_included_in_r²SCAN_eV": 0.01, "reference_sites_in_r²SCAN": [{"share": 0.5, "neighbours": "4 Hf at 2.14 to 2.25 Å", "Bader_charge_e": -1.36, "shift_from_the_mean_eV": 0.24}, {"is_this_atom's": true, "share": 0.5, "neighbours": "3 Hf at 2.04 to 2.14 Å", "Bader_charge_e": -1.3, "shift_from_the_mean_eV": -0.24}]}], "structure_in_r²SCAN": {"shape": "One Al lies 0.55 Å from a 7-fold site of Hf, with 5 O at 1.79 to 2.04 Å and 1 Cu at 2.42 Å. One Cu lies between the sites, with 5 O at 1.99 to 2.21 Å, 1 Al at 2.42 Å and 2 Hf at 2.80 to 2.82 Å. Those two atoms are 2.42 Å apart.", "largest_force_eV_per_Å": 0.02, "triplet_above_the_closed_shell_at_this_structure_and_k_point_eV": 3.53, "nearest_and_most_shifted_atoms": {"columns": "atom, x, y and z (Å from the defect's middle), Bader charge (e), and initial-state shift (eV; Al 2p, Cu 2p, Hf 4f and O 1s) from its own site in the perfect crystal, or for one of the defect's own atoms from its reference", "rows": ["Al1 0.447 0.216 -1.102 +2.50 +0.06", "Cu2 -0.447 -0.216 1.102 +0.64 +2.31", "O3 -0.242 0.852 -2.622 -1.42 -0.08", "O4 1.976 1.271 -1.508 -1.46 -0.10", "O5 -1.102 -0.870 -0.906 -1.41 +0.12", "O6 1.526 -1.265 -1.738 -1.44 -0.02", "O7 1.228 -1.272 0.949 -1.33 +0.06", "O8 -0.497 1.608 0.060 -1.39 +0.18", "O9 -1.632 -1.767 1.817 -1.31 +0.48", "O10 -1.088 0.868 2.770 -1.30 +0.40", "O11 1.850 1.380 1.243 -1.31 -0.65", "Hf12 -2.861 -0.219 2.526 +2.63 +0.07", "Hf13 0.195 2.361 2.039 +2.64 -0.04", "Hf14 0.147 -2.852 2.091 +2.64 +0.01", "O15 0.744 -1.359 3.507 -1.36 -0.04", "Hf16 -1.973 -0.238 -2.781 +2.65 -0.08", "Hf17 2.335 -0.201 2.498 +2.64 -0.22", "Hf18 -2.327 -2.382 -0.144 +2.66 +0.21", "Hf19 -2.268 2.740 -0.137 +2.66 +0.15", "O20 3.934 4.282 -0.849 -1.30 -0.16"]}, "references": {"Al_Hf(-1)": "One Al lies on a 7-fold site of Hf, with 6 O at 1.85 to 2.12 Å.", "Cu_Hf(-3)": "One Cu lies 0.73 Å from a 7-fold site of Hf, with 4 O at 1.96 to 2.48 Å."}, "primitive_cell_Å": ["5.1136 0.0000 -0.0068", "0.0000 5.1816 0.0000", "-0.8647 0.0000 5.2237"], "supercell_matrix": [[-1, 2, -1], [1, 2, 1], [2, -1, -1]], "nearest_image_Å": 12.4}, "run_times": ["r²SCAN relaxation in VASP, with core levels and a triplet's single point, 3 runs (144 to 145 atoms): 862 to 3,014 s each on 16 vCPUs (AMD EPYC, Intel Xeon).", "r²SCAN relaxation of the perfect cell in VASP, with core levels (144 atoms): 401 s on 16 vCPUs (AMD EPYC).", "r²SCAN single point in VASP, and its Bader charges in critic2, 4 runs (144 to 145 atoms): 417 to 601 s each on 16 vCPUs (AMD EPYC, Intel Xeon).", "r²SCAN single points without a core hole and with each, in VASP, from a semilocal warm-up, 4 runs (144 to 145 atoms): 305 to 1,142 s each on 16 vCPUs (AMD EPYC).", "HSE06 single point without a core hole, in VASP, from a semilocal warm-up, 4 runs (144 to 145 atoms): 1,253 to 1,944 s each on 16 vCPUs (AMD EPYC, Intel Xeon).", "HSE06 single point with a core hole, in VASP, from a semilocal warm-up, 7 runs (144 to 145 atoms): 1,078 to 2,248 s each on 16 vCPUs (AMD EPYC, Intel Xeon).", "PBEsol single points without a core hole and with each, in VASP, from a semilocal warm-up, 4 runs (144 to 145 atoms): 318 to 1,345 s each on 16 vCPUs (AMD EPYC, Intel Xeon).", "PBEsol single point without a core hole, in VASP, from a semilocal warm-up (144 atoms): 178 s on 16 vCPUs (AMD EPYC)."]}